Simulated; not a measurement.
{"formula": "UAuSi", "space_group": "P-6m2", "property": "electric field gradients and quadrupole couplings", "method": {"name": "r²SCAN", "program": "dft", "known_error": "These runs use the DFT code's usual PAW data, as the ground state did."}, "notes": ["The gradients are for atoms at rest. Vzz is the tensor's principal value of largest size. A coupling is the size of eQVzz/h, for the isotope's tabulated quadrupole moment Q (Stone, IAEA, INDC(NDS)-0833, 2021).", "Spin–orbit coupling is left out, which can move the gradients at and beside U and Au. In our tests it moved some heavy elements' by next to nothing, and Bi's in Bi₂Se₃ by over half.", "The gradients are those of the magnetic state, whose order, uneven filling of the orbitals or slight distortion can give a site a gradient or an asymmetry that the structure's symmetry forbids. Where it makes a site's atoms differ, the largest is given. An NQR line leaves out the hyperfine field of that order, which would split it.", "The remaining notes are on the crystal's structure and ground state.", "A partly filled 5f shell has several states in r²SCAN, and a calculation can end in one that is up to 0.1 eV per atom above the lowest, with another gap and another ranking of the magnetic orders. In our tests, r²SCAN's volumes for metals with moments on uranium ran from 4% too small to 7% too large.", "DFT can miss strong correlation in the 5f bands of uranium, so the real states at the Fermi level may be quite different.", "r²SCAN can give a metal moments that are too large, or that the real one lacks, and can choose the wrong order."], "caution": "Some of these results are doubtful; see the notes after them.", "structure": {"cell": {"a": 4.31, "c": 3.97}, "sites": [["U", "1a", 0, 0, 0], ["Au", "1d", "1/3", "2/3", 0.5], ["Si", "1f", "2/3", "1/3", 0.5]], "relaxed_in": "r²SCAN", "starting_structure": "a measured one from the Crystallography Open Database"}, "values": {"sites": {"U": {"Vzz_1e21_V_per_m2": null}, "Au": {"Vzz_1e21_V_per_m2": 25.1, "asymmetry": 0.1, "Vzz_axis": "along c", "isotope": "197Au", "quadrupole_coupling_size_MHz": 332, "highest_NQR_line_MHz": 166}, "Si": {"Vzz_1e21_V_per_m2": -0.99, "asymmetry": 0.12}}}, "ground_state": {"method": "r²SCAN", "program": "dft", "energy_above_hull_meV_per_atom": 0, "magnetic_order": "antiferromagnetic"}, "notes_on_the_results": {"notes": ["In 10²¹ V/m², Vzz comes out as +1.56 (asymmetry 0.29) at U. That isn't given as a value, since the f shell may be partly filled, and this calculation can't be relied on for which of its orbitals are filled.", "By Löwdin's projections in the DFT code, Au's d orbitals hold 9.44 electrons, and dxy + dx²−y² − (dxz + dyz)/2 − dz² is −0.07, with z along the axis of Vzz. These counts move charge from anions to cations, so they compare only between sites with like neighbours, and to about 0.03 electron. A positive imbalance makes Vzz more positive, but uneven p orbitals, which aren't counted, often outweigh it.", "The gradient at Au is less sure than the known error says. Those of linear gold(I) were 11 to 38% too small, and those of square-planar gold(III) up to 1.9 mm/s off, most of all where the measured one is near zero.", "At Si, a coarser mesh of k-points may change the gradient by up to a quarter, or by 0.04 × 10²¹ V/m² where it is small.", "The remaining notes are on the crystal's structure and ground state.", "Its volume ends 5% larger than in the measured structure from which it began, which is beyond the usual error.", "The ground state's moments on uranium are the spins alone, without the orbital moments that spin–orbit coupling brings. The real moments on uranium, and their order, may be quite different, and in many such metals they vanish.", "In its magnetic order, a distortion strains the crystal by up to 0.7% and shifts atoms by up to 0.03 Å, which is averaged out in the structure that is given."]}, "run_times": {"this_property": ["r²SCAN single point with electric field gradients (12 atoms, 720 k-points, spin-polarised): 2.5 min on 16 vCPUs (Intel Xeon).", "r²SCAN single point with electric field gradients on a coarser k-mesh as a check (12 atoms, 360 k-points, spin-polarised): 7.0 min on 4 vCPUs (Intel Xeon).", "r²SCAN single point (12 atoms, 1,088 k-points, spin-polarised): 4.4 min on 16 vCPUs (AMD EPYC).", "Together these used 2.3 vCPU-hours."]}}